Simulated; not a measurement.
{"formula": "MoPt12Al3", "space_group": "P4/mmm", "property": "electric field gradients and quadrupole couplings", "method": {"name": "r²SCAN", "program": "dft", "known_error": "These runs use the DFT code's usual PAW data, as the ground state did."}, "notes": ["The gradients are for atoms at rest. Vzz is the tensor's principal value of largest size. A coupling is the size of eQVzz/h, for the isotope's tabulated quadrupole moment Q (Stone, IAEA, INDC(NDS)-0833, 2021). A site's number counts its element's sites in the structure's order.", "Spin–orbit coupling is left out, which can move the gradients at and beside Pt. In our tests it moved some heavy elements' by next to nothing, and Bi's in Bi₂Se₃ by over half.", "The gradients are those of the magnetic state, whose order, uneven filling of the orbitals or slight distortion can give a site a gradient or an asymmetry that the structure's symmetry forbids. Where it makes a site's atoms differ, the largest is given. An NQR line leaves out the hyperfine field of that order, which would split it.", "The remaining notes are on the crystal's structure and ground state.", "r²SCAN can give a metal moments that are too large, or that the real one lacks, and can choose the wrong order."], "caution": "Some of these results are doubtful; see the notes after them.", "values": {"sites": {"Mo": {"Vzz_1e21_V_per_m2": 0.69, "asymmetry": 0.0, "isotope": "95Mo", "quadrupole_coupling_size_MHz": 0.368, "highest_NQR_line_MHz": 0.11}, "Pt1": {"Vzz_1e21_V_per_m2": -3.35, "asymmetry": 0.0, "Vzz_axis": "along c"}, "Pt2": {"Vzz_1e21_V_per_m2": -9.8, "asymmetry": 0.0, "Vzz_axis": "along c"}, "Pt3": {"Vzz_1e21_V_per_m2": -11.5, "asymmetry": 0.0, "Vzz_axis": "along c"}, "Pt4": {"Vzz_1e21_V_per_m2": -9.34, "asymmetry": 0.04, "Vzz_axis": "at right angles to c"}, "Pt5": {"Vzz_1e21_V_per_m2": -11.8, "asymmetry": 0.16, "Vzz_axis": "at right angles to c"}, "Al1": {"Vzz_1e21_V_per_m2": 0.03}, "Al2": {"Vzz_1e21_V_per_m2": 0.11, "asymmetry": 0.0, "isotope": "27Al", "quadrupole_coupling_size_MHz": 0.378, "highest_NQR_line_MHz": 0.113}}}, "structure": {"cell": {"a": 3.906, "c": 15.617}, "sites": [["Mo", "1a", 0, 0, 0], ["Pt", "1c", 0.5, 0.5, 0], ["Pt", "1d", 0.5, 0.5, 0.5], ["Pt", "2h", 0.5, 0.5, 0.2499], ["Pt", "4i", 0, 0.5, 0.1244], ["Pt", "4i", 0, 0.5, 0.3759], ["Al", "1b", 0, 0, 0.5], ["Al", "2g", 0, 0, 0.2587]], "relaxed_in": "r²SCAN", "starting_structure": "a calculated one from the Alexandria database"}, "ground_state": {"method": "r²SCAN", "program": "dft", "energy_above_hull_meV_per_atom": 20, "magnetic_order": "ferromagnetic", "kind_of_order_is_decided_in_this_method": false}, "notes_on_the_results": {"notes": ["By Löwdin's projections in the DFT code, Pt2's d orbitals hold 8.96 electrons, and dxy + dx²−y² − (dxz + dyz)/2 − dz² is +0.06, with z along the axis of Vzz; Pt3's d orbitals hold 9.00 electrons, and dxy + dx²−y² − (dxz + dyz)/2 − dz² is +0.05, with z along the axis of Vzz; Pt5's d orbitals hold 8.98 electrons, and dxy + dx²−y² − (dxz + dyz)/2 − dz² is +0.05, with z along the axis of Vzz. These counts move charge from anions to cations, so they compare only between sites with like neighbours, and to about 0.03 electron. A positive imbalance makes Vzz more positive, but uneven p orbitals, which aren't counted, often outweigh it.", "The gradient at Pt1, Pt2, Pt3, Pt4 and Pt5 is what is left of large parts that cancel.", "At Mo, Al1 and Al2, a coarser mesh of k-points may change the gradient by up to a quarter, or by 0.04 × 10²¹ V/m² where it is small.", "We haven't compared a gradient at Pt1, Pt2, Pt3, Pt4 and Pt5 with measurement, so the known error doesn't cover it.", "At Al1 the asymmetry comes out as 0.00, and 27Al's coupling and highest NQR line as 0.095 and 0.028 MHz. Only Vzz is given as a value, and it shows only that the gradient is near zero, since in a metal so small a one may be mostly the k-mesh's noise.", "The remaining notes are on the crystal's structure and ground state.", "The magnetic order is undecided, since the lowest states are too close to rank with confidence."]}, "run_times": {"this_property": ["r²SCAN single point with electric field gradients (16 atoms, 768 k-points, spin-polarised): 2.2 min on 16 vCPUs (Intel Xeon).", "r²SCAN single point with electric field gradients on a coarser k-mesh as a check (16 atoms, 392 k-points, spin-polarised): 6.0 min on 4 vCPUs (Intel Xeon).", "r²SCAN single point (16 atoms, 1,152 k-points, spin-polarised): 70 s on 16 vCPUs (AMD EPYC).", "Together these used 78 vCPU-minutes."]}}